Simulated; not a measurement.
{"formula": "K2Sc2UTe6", "space_group": "C2/m", "property": "electric field gradients and quadrupole couplings", "method": {"name": "r²SCAN+rVV10", "program": "dft", "known_error": "In our tests on 74 crystals, none a known magnet or with a U, 83 quadrupole couplings lay typically 10% from the measured ones, but small ones can be far off, and in four salts with nearly degenerate d orbitals Fe's Mössbauer splittings were mostly 1.6 to 3 times too large."}, "notes": ["The gradients are for atoms at rest. Vzz is the tensor's principal value of largest size. A coupling is the size of eQVzz/h, for the isotope's tabulated quadrupole moment Q (Stone, IAEA, INDC(NDS)-0833, 2021). A site's number counts its element's sites in the structure's order.", "Spin–orbit coupling is left out, which can move the gradients at and beside U and Te. In our tests it moved some heavy elements' by next to nothing, and Bi's in Bi₂Se₃ by over half.", "The gradients are those of the magnetic state, whose order, uneven filling of the orbitals or slight distortion can give a site a gradient or an asymmetry that the structure's symmetry forbids. Where it makes a site's atoms differ, the largest is given. An NQR line leaves out the hyperfine field of that order, which would split it.", "The remaining notes are on the crystal's structure and ground state.", "A partly filled 5f shell has several states in r²SCAN, and a calculation can end in one that is up to 0.1 eV per atom above the lowest, with another gap and another ranking of the magnetic orders.", "The ground state's moments on uranium are the spins alone, without the orbital moments that spin–orbit coupling brings. The real moments on uranium, and their order, may be quite different, or they may vanish.", "Spin–orbit coupling, which is left out, splits the 5f bands of uranium, and may change the band gap markedly.", "With moments on an open 5f shell, the gap in r²SCAN+rVV10 was typically one to two thirds of HSE06's in our tests, both without spin–orbit coupling, which may narrow them.", "r²SCAN+rVV10 can choose the wrong magnetic order, or give one to a crystal that really has none."], "caution": "Some of these results are doubtful; see the notes after them.", "structure": {"cell": {"a": 7.424, "b": 12.812, "c": 8.564, "beta": 106.11}, "sites": [["K", "4g", 0, 0.1628, 0], ["Sc", "4h", 0, 0.3327, 0.5], ["U", "2c", 0, 0, 0.5], ["Te", "4i", 0.2823, 0, 0.2965], ["Te", "8j", 0.2404, 0.1707, 0.7043]], "relaxed_in": "r²SCAN+rVV10", "starting_structure": "a calculated one from the Alexandria database"}, "values": {"sites": {"K": {"Vzz_1e21_V_per_m2": -1.05, "asymmetry": 0.16, "isotope": "39K", "quadrupole_coupling_size_MHz": 1.53, "highest_NQR_line_MHz": 0.769}, "Sc": {"Vzz_1e21_V_per_m2": -0.35, "asymmetry": 0.03, "Vzz_axis": "at 47° to its shortest bond (to Te)", "isotope": "45Sc", "quadrupole_coupling_size_MHz": 1.84, "highest_NQR_line_MHz": 0.394}, "U": {"Vzz_1e21_V_per_m2": null}, "Te1": {"Vzz_1e21_V_per_m2": -4.98, "asymmetry": 0.93}, "Te2": {"Vzz_1e21_V_per_m2": -5.64, "asymmetry": 0.6}}}, "ground_state": {"method": "r²SCAN+rVV10", "program": "dft", "energy_above_hull_meV_per_atom": 27, "magnetic_order": "antiferromagnetic"}, "notes_on_the_results": {"notes": ["In 10²¹ V/m², Vzz comes out as +4.51 (asymmetry 0.13) at U. That isn't given as a value, since the f shell may be partly filled, and this calculation can't be relied on for which of its orbitals are filled.", "Where the asymmetry is near 1, Vzz's sign and axis say little."]}, "run_times": {"this_property": ["r²SCAN+rVV10 single point with electric field gradients (22 atoms, 64 k-points, spin-polarised): 5.7 min on 16 vCPUs (Intel Xeon)."]}}